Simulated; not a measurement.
{"formula": "Ba2Sb2O7", "space_group": "Imma", "property": "orbital make-up of the electronic states", "method": {"name": "r²SCAN, with Löwdin's projections of the states", "program": "our DFT code", "known_error": "In our tests on 61 crystals, our DFT code and VASP agreed within 0.05 eV on a centre and 1 point on a share nine times in ten, but another choice of orbitals often changes a share by 10 to 60% of itself, and typically moves a centre by 0.1 eV, or by 0.3 for an early metal's d and 0.7 for a metal's p."}, "notes": ["Our DFT code projects the states on free atoms' orbitals, made orthogonal by Löwdin's method, and our own script averages over energy, so counts and shares are approximate.", "A shell's centre is the mean energy of the middle 80% of its filled states, over all its element's atoms, and its marks are the means around their 10% and 90% points. Its count includes its share of the bonds, so a formally empty shell has one too.", "What a shell has below the lowest energy that is counted, as in the 2s bands of N, O and F, is left out, so its count can be short.", "Energies are from the valence-band top, and states are counted down to −12 eV, or −17 for Ba 5p and Sb 5s. A shell may have gaps between its marks, so its centre is a mean and needn't be a level. Weight in a distant band can pull a mark far out, and the centre too.", "The shares of the highest filled and the lowest empty state are means over any states that are degenerate with them. Those within 0.3 eV can differ, since a flatter band nearby can outweigh that state.", "The rest of the states lies in shells that aren't named, such as most elements' outer s, or in no orbital, as between the atoms. Most metals' empty p shells aren't projected on, so their neighbours' counts and shares take in part of that weight.", "The empty d shell of Ba is projected on for the shares, and not for the counts.", "The d shell of Ba is wide enough to take in part of the neighbours' states, so its weight in the filled states can be too high.", "These states are calculated without spin–orbit coupling, which would split Ba 5p and Sb 5p.", "The remaining notes are on the crystal's structure and ground state.", "The gap in r²SCAN is typically 20 to 30% too narrow, by our tests."], "values": {"filled_shells": {"Ba 5p": {"electrons_per_atom": 5.9, "centre_eV": -10.24, "lower_mark_eV": -10.8, "upper_mark_eV": -8.3}, "Sb 5s": {"electrons_per_atom": 0.7, "centre_eV": -7.95, "lower_mark_eV": -9.6, "upper_mark_eV": -5.3}, "Sb 5p": {"electrons_per_atom": 1.1, "centre_eV": -4.52, "lower_mark_eV": -6.9, "upper_mark_eV": -2.8}, "O 2p": {"electrons_per_atom": 5.2, "centre_eV": -2.09, "lower_mark_eV": -5.8, "upper_mark_eV": -0.6}}, "shares_within_0.3_eV_of_the_valence_band_top_percent": {"O 2p": 95, "Ba 5d": 1, "the rest": 4}, "shares_within_0.3_eV_of_the_conduction_band_bottom_percent": {"Sb 5s": 36, "O 2p": 25, "Ba 5d": 12, "the rest": 26}, "shares_of_the_highest_filled_state_percent": {"O 2p": 96, "the rest": 4}, "shares_of_the_lowest_empty_state_percent": {"Sb 5s": 36, "O 2p": 23, "Ba 5d": 13, "the rest": 29}}, "structure": {"cell": {"a": 7.689, "b": 10.618, "c": 7.989}, "sites": [["Ba", "4a", 0, 0, 0], ["Ba", "4c", 0.25, 0.25, 0.25], ["Sb", "4b", 0, 0, 0.5], ["Sb", "4d", 0.25, 0.25, 0.75], ["O", "4e", 0, 0.25, 0.8453], ["O", "8h", 0, 0.0881, 0.2927], ["O", "16j", 0.1964, 0.1197, 0.5763]], "relaxed_in": "r²SCAN", "starting_structure": "a calculated one from the Materials Project"}, "ground_state": {"method": "r²SCAN", "program": "our DFT code", "energy_above_hull_meV_per_atom": 19, "magnetic_order": "none"}, "notes_on_the_results": {"notes": ["The highest energy at which Ba 5p holds most of the states is −9.79 eV, and the next band begins 0.50 eV above that."]}, "run_times": {"this_property": ["Our DFT code, r²SCAN single point with density of states, 2 runs (22 atoms, 5×5×5 k-mesh, 10×10×10 k-mesh for the density of states): 46 s each on 16 vCPUs (AMD EPYC).", "Of these, the runs added for the analysis of the shells (methods run: r²SCAN) used 12 vCPU-minutes.", "Of these, the runs added for the analysis of the band edges (methods run: r²SCAN) used 12 vCPU-minutes.", "A calculation may also rest on runs that weren't added for it."]}}